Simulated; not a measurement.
{"formula": "MgSn", "space_group": "Pmmn", "property": "relaxed structure and formation energy", "method": {"name": "r²SCAN", "program": "dft", "known_error": "On alloys and other crystals with few anions or none in our tests, it missed measured formation enthalpies by 0.05 eV per atom and volumes by 1.5% on average. Its competing phases and elements may have used any of our builds. Put on one zero, their energies agreed within 0.13 meV per atom in nine of ten, but about one magnetic run in fifty ended in another state."}, "notes": ["The values with spin–orbit coupling rest on a further run, with no atom moved. All the others leave it out.", "The hull is built from a list of measured and predicted phases of these elements, in the same method. Most of those were relaxed by a learned potential and then loosely by DFT, which in a few left the potential's cell as it was.", "The states at the Fermi level are averaged over about 0.1 eV.", "A label such as Mg1 counts that element's sites, in the structure's order.", "The formation energy is relative to hcp Mg and grey Sn.", "r²SCAN puts grey tin, the reference for Sn, about 0.1 eV per atom too far below white tin, the metal (against the real difference in Mehl et al., arXiv:2010.07168). So a metal's formation energy can be about 0.1 eV too high for each Sn atom, as our fit to measured intermetallics also finds, with a wide scatter. That changes its energy above the hull only where elemental Sn is a competing phase."], "structure": {"origin_choice": 2, "cell": {"a": 3.547, "b": 16.705, "c": 4.898}, "sites": [["Mg", "2a", 0.25, 0.25, 0.1328], ["Mg", "4e", 0.25, 0.5849, 0.6108], ["Sn", "2b", 0.25, 0.75, 0.3635], ["Sn", "4e", 0.25, 0.0766, 0.8888]], "relaxed_in": "r²SCAN", "before_relaxation": {"source": "a calculated one from the Alexandria database", "space_group": "Pmmn", "origin_choice": 2, "cell": {"a": 3.437, "b": 16.527, "c": 5.177}, "sites": [["Mg", "2a", 0.25, 0.25, 0.1723], ["Mg", "4e", 0.25, 0.5828, 0.6054], ["Sn", "2b", 0.25, 0.75, 0.3315], ["Sn", "4e", 0.25, 0.0809, 0.8933]]}}, "values": {"formation_energy_eV_per_atom": -0.07, "energy_above_hull_meV_per_atom": 125, "cohesive_energy_eV_per_atom": 2.56, "band_gap_eV": 0.0, "states_at_fermi_level_per_eV_per_atom": 0.31, "unenhanced_sommerfeld_coefficient_mJ_per_K2_per_mol_of_atoms": 0.74, "density_g_per_cm3": 4.91, "volume_Å3_per_atom": 24.18, "magnetic_order": "none", "formation_energy_with_spin_orbit_eV_per_atom": -0.07, "band_gap_with_spin_orbit_eV": 0.0, "states_at_fermi_level_with_spin_orbit_per_eV_per_atom": 0.32, "dimensions_of_bonding": 3, "is_polar": false, "nearest_neighbours_Å": {"Mg–Sn": 3.01}, "neighbours": {"Mg1": "6 Sn (2 at 3.01, 2 at 3.04 and 2 at 3.13 Å) and 6 Mg (4 at 3.51 and 2 at 3.55 Å)", "Mg2": "6 Sn (1 at 3.01, 1 at 3.02 and 4 at 3.03 Å) and 6 Mg (2 at 3.51, 2 at 3.52 and 2 at 3.55 Å)", "Sn1": "6 Mg (4 at 3.01 and 2 at 3.04 Å) and 6 Sn (2 at 3.55 and 4 at 3.61 Å) [distorted anticuboctahedron]", "Sn2": "6 Mg (1 at 3.02, 4 at 3.03 and 1 at 3.13 Å) and 6 Sn (2 at 3.30, 2 at 3.55 and 2 at 3.61 Å) [distorted cuboctahedron]"}, "lowest_mixture_of_other_formulas": [{"formula": "Mg2Sn", "space_group": "Fm-3m", "share_of_atoms": 0.75, "formation_energy_eV_per_atom": -0.26, "structure_is_from": "the Materials Project"}, {"formula": "Sn", "share_of_atoms": 0.25}], "energy_above_that_mixture_meV_per_atom": 125}, "notes_on_the_results": {"notes": ["DFT reaches this structure both by itself and after a learned potential has taken the relaxation's first steps. No distortion of lower symmetry was looked for, except any that an order of spins or orbitals brings, so the crystal may be unstable against one.", "Another structure of this formula, one from the Materials Project in space group R-3m, lies 21 meV per atom below the crystal. That structure has a formation energy of −0.091 eV per atom and 24.1 Å³ per atom, and is listed with 2 atoms in its primitive cell. On its own mesh of k-points, that structure's gap is zero in r²SCAN.", "No moments survive from a start with parallel spins."]}, "run_times": {"relaxation_and_ground_state": ["The learned potential PET-MAD, first guess at the structure, which DFT may not use (12 atoms): 17 s on 4 vCPUs (AMD EPYC).", "r²SCAN single point, 5 runs (12 atoms): from 15 s (120 k-points, light settings) to 39 s (280 k-points) on 4 vCPUs (Intel Xeon), summing to 2.0 min.", "r²SCAN relaxation, 3 runs (12 atoms): from 17 s (144 k-points, 7 steps) to 18 s (144 k-points, 9 steps) on 16 vCPUs (Intel Xeon), summing to 52 s.", "r²SCAN relaxation (12 atoms, 48 k-points, 7 steps): 25 s on 4 vCPUs (Intel Xeon).", "r²SCAN single point with band energies (12 atoms, 168 k-points, bands at 164 k-points): 14 s on 16 vCPUs (Intel Xeon).", "r²SCAN single point with density of states (12 atoms, 70 k-points, 560-point k-mesh for the density of states): 12 s on 16 vCPUs (Intel Xeon).", "r²SCAN+SOC single point with density of states (12 atoms, 70 k-points, 560-point k-mesh for the density of states): 38 s on 16 vCPUs (Intel Xeon).", "Together these used 42 vCPU-minutes."]}}